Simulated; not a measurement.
{"formula": "BaIr4In2Ge4", "space_group": "I-42m", "property": "Bader charges", "method": {"name": "r²SCAN, with Bader's analysis of the density", "program": "our DFT code", "known_error": "In our tests on over 100 crystals, our DFT code's and VASP's mean charges of an element differed by 0.01 e in the median, and by about 0.3 e at most, in perchlorates, where our DFT code's match a calculation with all the electrons."}, "notes": ["A Bader charge is not an oxidation state: in a salt it's usually smaller, and in an alloy it also counts how the atoms share the space.", "Our own script averages the atoms' charges, and gives any maximum of the density on a bond between two like atoms of a non-metal or metalloid to those atoms.", "The values leave out spin–orbit coupling.", "The remaining notes are on the crystal's structure and ground state.", "In an intermetallic compound, boride, carbide or silicide of a transition metal, the gap in r²SCAN can be too wide as well as too narrow."], "values": {"mean_charges_e": {"Ba": 1.25, "Ir": -0.97, "In": 0.67, "Ge": 0.32}, "mean_basin_volumes_Å3": {"Ba": 23.4, "Ir": 21.7, "In": 19.5, "Ge": 16.7}}, "structure": {"cell": {"a": 7.023, "c": 8.747}, "sites": [["Ba", "2a", 0, 0, 0], ["Ir", "8i", 0.155, 0.155, 0.3953], ["In", "4c", 0, 0.5, 0], ["Ge", "8i", 0.1849, 0.1849, 0.6906]], "relaxed_in": "r²SCAN", "starting_structure": "a calculated one, made by putting other elements into a structure from the Materials Project or the Crystallography Open Database and relaxing it with the learned potential PET-OMat"}, "ground_state": {"method": "r²SCAN", "program": "our DFT code", "energy_above_hull_meV_per_atom": 0, "magnetic_order": "none"}, "run_times": {"this_property": ["Our DFT code, r²SCAN single point with Bader charges (11 atoms, 192 k-points): 36 s on 4 vCPUs (AMD EPYC)."]}}